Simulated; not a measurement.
{"formula": "AgGaP2S6", "space_group": "Pbca", "property": "refractive index and optical absorption", "method": {"name": "r²SCAN+rVV10 by independent particles, moved to HSE06's gap, without excitons, local fields, phonons or spin–orbit coupling", "program": "dft", "known_error": "In our tests on 54 crystals with direct gaps over 1.2 eV, it missed the refractive index measured below the gap by 3% on average, while Abbe numbers were about a quarter too high, and absorption near the edge was often only half the measured."}, "notes": ["Local fields would lower the index and the absorption most for light polarised perpendicular to its layers. In our tests on four layered semiconductors, that index less the one within the layers was 0.2 to 0.6 too high, so a large birefringence may be half the real one, and a small one many times too small or of the wrong sign.", "The onsets share the error of HSE06's gap. In our tests on 80 compounds of Cu or Ag, HSE06 missed the measured gap by 0.35 eV on average, and was usually too narrow.", "The remaining notes are on the crystal's structure and ground state.", "r²SCAN+rVV10 puts Cu's and Ag's filled d levels too high, so such a compound's gap is typically 0.6 to 1.1 eV too narrow, and can close."], "values": {"refractive_index_at_long_wavelengths": 2.37, "electronic_permittivity": 5.6, "refractive_index_at_589_nm": 2.48, "refractive_index_at_589_nm_by_polarisation": {"along a": 2.41, "along b": 2.58, "along c": 2.45}, "birefringence_at_long_wavelengths": 0.141, "birefringence_at_589_nm": 0.165, "abbe_number": 16, "onset_of_direct_absorption_at_1_per_μm_eV": 3.6, "onset_above_band_gap_eV": 0.27, "onset_of_direct_absorption_at_10_per_μm_eV": 3.91, "direct_absorption_at_589_nm_per_μm": 0, "efficiency_of_an_ideal_solar_cell_0.5_μm_thick_by_direct_absorption_percent": 0.9}, "structure": {"cell": {"a": 7.222, "b": 11.534, "c": 21.691}, "sites": [["Ag", "8c", 0.1818, 0.1197, 0.0202], ["Ga", "8c", 0.2294, 0.6398, 0.8423], ["P", "8c", 0.0388, 0.5947, 0.3428], ["P", "8c", 0.2357, 0.1241, 0.4142], ["S", "8c", 0.0215, 0.2429, 0.6918], ["S", "8c", 0.0479, 0.2287, 0.3704], ["S", "8c", 0.124, 0.5388, 0.9287], ["S", "8c", 0.1594, 0.6833, 0.4932], ["S", "8c", 0.1727, 0.0124, 0.1199], ["S", "8c", 0.1747, 0.4997, 0.2757]], "relaxed_in": "r²SCAN+rVV10", "starting_structure": "a guess, made by putting other elements into another crystal's structure, and relaxing or resizing it with learned potentials"}, "ground_state": {"method": "r²SCAN+rVV10", "program": "dft", "energy_above_hull_meV_per_atom": 0, "magnetic_order": "none"}, "notes_on_the_results": {"notes": ["Every transition is moved up by 0.73 eV, which makes the least direct gap 3.33 eV, as in HSE06. That is also its band gap.", "The transition across r²SCAN+rVV10's least direct gap, at Γ, is forbidden or nearly so: its Kane energy 2|p|²/m is under 0.01 eV. The first transition at that point whose mean Kane energy is 1 eV or more lies 0.44 eV higher.", "The polarisations' onsets lie close together: their spread, from where one reaches 1 per μm to where all do, is 0.02 eV.", "Up to 10 eV, the mean ε₂, smoothed by 0.1 eV, has a peak of 7.8 at 6.0 eV."]}, "run_times": {"this_property": ["HSE06 single point (80 atoms, 4 k-points): 79 s on 32 vCPUs (Intel Xeon).", "r²SCAN+rVV10 single point with independent-particle optics (80 atoms, 12 k-points, 6-point k-mesh for the optics, 646 bands, k·p interpolation between the k-points): 2.4 min on 16 vCPUs (Intel Xeon).", "r²SCAN+rVV10 single point with independent-particle optics (80 atoms, 12 k-points, 1 k-point for the optics, 150 empty bands): 2.5 min on 16 vCPUs (Intel Xeon).", "Together these used 2.0 vCPU-hours."]}}